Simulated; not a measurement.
{"subject": "A step of wet etching: the Ge–O bond of Ge(GeH₃)₃–OGeH₃, attacked in water by H₃PO₄, with 3 further water molecules", "context": "The cluster is a free molecule that stands for one site of germanium's native oxide, with no lattice to hold it. The etchant is met in hot phosphoric acid. Clusters and etchants are crossed systematically, so this needn't be a workable etch, and one step's rate isn't a film's etch rate.", "cluster_smiles": "[GeH3][Ge:1]([GeH3])([GeH3])[O:2][GeH3]", "etchant_smiles": "[OH:3]P(O)(O)=O", "numbered_atoms": "1 is the centre, 2 leaves it, and 3 or an atom like it attacks. Protons on N, O, S and halogens are free to move, so the names are of the starting forms.", "total_charge": 0, "method": {"search": "A learned potential (OrbMol-v2), with a correction for the solvent that we fitted to DFT, searched at random for the complexes, intermediates and saddles, with protons passing directly or by way of the other molecules. It kept only paths on which the named etchant breaks the named bond, though a water may bind the centre too, and which leave the cluster's other bonds whole. So an attack by another of the molecules, on another bond or on a capping group may be faster. Most of that search ran on a quicker network that we taught to copy the potential, which then refined the lowest. All structures are closed shells, so no path by way of radicals, or of the solid's own electrons and holes, was searched.", "structures_and_vibrations": "B3LYP-D4 in PySCF, in a C-PCM continuum of water with SMD's radii (but at least 2 Å for metals), then converged the lowest candidates, followed each saddle downhill to both its ends by relaxations in short steps, and gave the vibrations, by differences of its forces. Its basis is def2-SVP on H to F, and def2-TZVP on heavier atoms without the main groups' f functions, with diffuse functions on N, chalcogens and halogens. Every structure, vibration and energy here is from DFT or beyond. ", "energies": "Final energies are single points by PySCF, in the def2-TZVPD basis with density fitting, in SMD's continuum of water at 25 °C, with SMD18's radii for Br and I and at least 2 Å for each metal. Elements past Kr have def2's scalar-relativistic core potentials, and there is no other relativity, no spin–orbit coupling and no counterpoise correction. The second continuum is C-PCM, with 1.2 times the van der Waals radii (1.32 Å for H, and at least 2.4 Å for metals) and no surface tensions. The values in a vacuum are on the same structures. There most ions with two or more negative charges don't bind their last electrons, which only the basis holds in.", "charges_and_bond_orders": "Charges, Wiberg's bond orders (both in intrinsic atomic orbitals) and frontier levels are ωB97M-V's in SMD. Atoms are numbered by their lines in that point's own structure, and angles are in degrees.", "free_energies": "A free energy adds to each method's energy the zero-point and thermal terms of a rigid rotor and harmonic oscillator, with Grimme's free-rotor entropy for soft modes, at 1 mol/L. Each state is the lowest arrangement that was found for it, with no symmetry number or entropy of conformers, so values are for one bond. Changes of conformer and of hydrogen bonds, the moves of protons away from an intermediate's centre or within the reactants' and products' complexes, and a metal's uptake of water are all taken to be fast.", "barriers_and_rates": "The barrier is the largest rise in free energy along the path, from the separate reactants, their complex, or any intermediate that is reached before that rise's top. B3LYP-D4, with estimated thermal terms, judges which minima off the path are so reached. But where such a minimum seemed deep enough to raise the barrier, and its way in lay within about 30 kJ/mol of that top, ωB97M-V at 25 °C settles it for all methods. Every method's barrier is along the path that is lowest by ωB97M-V, which needn't be its own lowest. Rates are Eyring's, with no tunnelling or recrossing. The continuum is that of pure water at 25 °C at every temperature, which is a rough stand-in for a hot or concentrated bath, and its own entropy is counted in the energy. Bringing molecules together costs a gas's entropy here, so a barrier from the separate reactants probably grows too fast with temperature, by roughly 15 kJ/mol in 100 K, and these rates give no reliable activation energy."}, "known_errors": "These calculations missed their check against measurements, in every method. On 31 measured rates of molecules in water, ωB97M-V's barriers are 13 kJ/mol (17%) off on average, which is over a hundredfold in rate. It orders 49 of 53 clearly different pairs of molecules' rates rightly, but its differences are about as far off as the measured ones are large. Against 19 etch rates of Si, Ge and their compounds, each taken as one site's barrier, it's 27 kJ/mol (30%) off, and orders only 16 of 21 clear pairs rightly, so it doesn't predict selectivities. Its 22 activation energies are 30 kJ/mol (51%) too low on average. No molecule tested an oxidation, fluoride's attack on Si, or any bond of Si or Ge but Si–O, and nothing tested HfO₂, ZrO₂, a low-k film or any III–V compound but AlN. In our own tests, three new searches in place of the one, with an earlier and less thorough way of following them up, moved 102 barriers by 4 kJ/mol (6%) on average, 13 of them by over 10, and by at most 26. Converging and vibrating the structures again in a triple-zeta basis on every atom moved 21 smaller cases' barriers by 1.2 kJ/mol (1.4%) on average, and by at most 4. The forces leave out the grid's response. Adding it, on a finer grid, moved 34 structures' free energies by 0.3 kJ/mol on average (0.4% of a typical barrier), and by at most 3.", "separate_reactants": {"about": "The zero of every level is the cluster alone at 1 mol/L, and the etchant together with its waters at 1 mol/L, each in the continuum.", "cluster": {"centre": "Ge3", "centre's_charge": 0.45, "centre's_neighbours": [{"atoms": "Ge3–O2", "group": "O(Ge), which leaves", "length_ang": 1.835, "bond_order": 0.74, "charge": -0.94, "hydrogen_bonds_accepted": 0}, {"atoms": "Ge3–Ge4", "group": "GeH₃", "length_ang": 2.442, "bond_order": 0.96, "charge": 0.28, "angle_from_the_leaving_atom": 103}, {"atoms": "Ge3–Ge5", "group": "GeH₃", "length_ang": 2.449, "bond_order": 0.95, "charge": 0.25, "angle_from_the_leaving_atom": 108}, {"atoms": "Ge3–Ge6", "group": "GeH₃", "length_ang": 2.45, "bond_order": 0.95, "charge": 0.25, "angle_from_the_leaving_atom": 108}], "highest_filled_eV": -8.904, "lowest_empty_eV": 1.01}, "etchant_with_its_waters": {"molecules": "H₃PO₄ + 3 H₂O", "highest_filled_eV": -11.023, "imaginary_modes_counted_as_real_per_cm": ["14i"]}}, "mechanism": "associative: the centre takes a new group, and the bond breaks afterwards", "lowest_path_found": [{"point": "the reactants' complex", "molecules": "Ge₅H₁₂O + H₃PO₄ + 3 H₂O", "free_energy_at_25_C_kJ_per_mol": {"ωB97M-V": 7.5, "PBE0-D3(BJ)": 0.4, "r²SCAN-D4": 3.5, "LC-ωPBE-D3(BJ)": 3.6, "ωB97M-V in C-PCM": 22.5}, "energy_without_thermal_terms_by_ωB97M-V_kJ_per_mol": -61.2, "centre": "Ge2", "centre's_charge": 0.41, "centre's_neighbours": [{"atoms": "Ge2–O5", "group": "O(Ge), which leaves", "length_ang": 1.868, "bond_order": 0.68, "charge": -0.86, "hydrogen_bonds_accepted": 2}, {"atoms": "Ge2–Ge1", "group": "GeH₃", "length_ang": 2.452, "bond_order": 0.96, "charge": 0.27, "angle_from_the_leaving_atom": 108}, {"atoms": "Ge2–Ge3", "group": "GeH₃", "length_ang": 2.45, "bond_order": 0.96, "charge": 0.29, "angle_from_the_leaving_atom": 107}, {"atoms": "Ge2–Ge4", "group": "GeH₃", "length_ang": 2.445, "bond_order": 0.96, "charge": 0.27, "angle_from_the_leaving_atom": 105}]}, {"point": "saddle 1", "what": "Between the two ends of its descents, Ge2–O11 forms.", "unstable_mode_per_cm": "31i", "that_mode_mostly_changes": ["Ge2–O11"], "free_energy_at_25_C_kJ_per_mol": {"ωB97M-V": 52.1, "PBE0-D3(BJ)": 59.1, "r²SCAN-D4": 63.6, "LC-ωPBE-D3(BJ)": 52.8, "ωB97M-V in C-PCM": 76.0}, "energy_without_thermal_terms_by_ωB97M-V_kJ_per_mol": -16.0, "centre": "Ge2", "centre's_charge": 0.39, "centre's_neighbours": [{"atoms": "Ge2–O5", "group": "OH(Ge), which leaves", "length_ang": 1.968, "bond_order": 0.54, "charge": -0.75, "hydrogen_bonds_accepted": 0}, {"atoms": "Ge2–Ge1", "group": "GeH₃", "length_ang": 2.444, "bond_order": 0.97, "charge": 0.31, "angle_from_the_leaving_atom": 99}, {"atoms": "Ge2–Ge3", "group": "GeH₃", "length_ang": 2.444, "bond_order": 0.96, "charge": 0.31, "angle_from_the_leaving_atom": 99}, {"atoms": "Ge2–Ge4", "group": "GeH₃", "length_ang": 2.45, "bond_order": 0.97, "charge": 0.31, "angle_from_the_leaving_atom": 100}, {"atoms": "Ge2–O11", "group": "O(P)", "length_ang": 3.233, "bond_order": 0, "charge": -1.1, "hydrogen_bonds_accepted": 0, "angle_from_the_leaving_atom": 153}]}, {"point": "intermediate 1", "what": "an adduct", "molecules": "Ge₅H₁₅PO₅ + 3 H₂O", "free_energy_at_25_C_kJ_per_mol": {"ωB97M-V": 19.4, "PBE0-D3(BJ)": 26.3, "r²SCAN-D4": 29.7, "LC-ωPBE-D3(BJ)": 20.4, "ωB97M-V in C-PCM": 27.5}, "energy_without_thermal_terms_by_ωB97M-V_kJ_per_mol": -44.0, "centre": "Ge2", "centre's_charge": 0.39, "centre's_neighbours": [{"atoms": "Ge2–O5", "group": "OH(Ge), which leaves", "length_ang": 2.442, "bond_order": 0.19, "charge": -0.83, "hydrogen_bonds_accepted": 0}, {"atoms": "Ge2–Ge1", "group": "GeH₃", "length_ang": 2.441, "bond_order": 0.97, "charge": 0.3, "angle_from_the_leaving_atom": 86}, {"atoms": "Ge2–Ge3", "group": "GeH₃", "length_ang": 2.442, "bond_order": 0.96, "charge": 0.3, "angle_from_the_leaving_atom": 84}, {"atoms": "Ge2–Ge4", "group": "GeH₃", "length_ang": 2.446, "bond_order": 0.97, "charge": 0.29, "angle_from_the_leaving_atom": 86}, {"atoms": "Ge2–O11", "group": "O(P)", "length_ang": 2.023, "bond_order": 0.45, "charge": -0.97, "hydrogen_bonds_accepted": 0, "angle_from_the_leaving_atom": 178}]}, {"point": "held point 1", "what": "No lower saddle was found for this part, in which Ge2–O5 breaks. In its place this is the structure relaxed with Ge2–O5 held apart, from which DFT falls to the bonded side when it's let go.", "force_left_on_that_bond_eV_per_ang": 0.05, "free_energy_at_25_C_kJ_per_mol": {"ωB97M-V": 23.6, "PBE0-D3(BJ)": 27.5, "r²SCAN-D4": 32.1, "LC-ωPBE-D3(BJ)": 21.7, "ωB97M-V in C-PCM": 39.6}, "energy_without_thermal_terms_by_ωB97M-V_kJ_per_mol": -38.7, "centre": "Ge2", "centre's_charge": 0.4, "centre's_neighbours": [{"atoms": "Ge2–O5", "group": "OH(Ge), which leaves", "length_ang": 3.458, "bond_order": 0, "charge": -0.9, "hydrogen_bonds_accepted": 0}, {"atoms": "Ge2–Ge1", "group": "GeH₃", "length_ang": 2.443, "bond_order": 0.97, "charge": 0.3, "angle_from_the_leaving_atom": 77}, {"atoms": "Ge2–Ge3", "group": "GeH₃", "length_ang": 2.449, "bond_order": 0.96, "charge": 0.28, "angle_from_the_leaving_atom": 83}, {"atoms": "Ge2–Ge4", "group": "GeH₃", "length_ang": 2.451, "bond_order": 0.96, "charge": 0.29, "angle_from_the_leaving_atom": 79}, {"atoms": "Ge2–O11", "group": "O(P)", "length_ang": 1.918, "bond_order": 0.58, "charge": -0.94, "hydrogen_bonds_accepted": 0, "angle_from_the_leaving_atom": 175}]}, {"point": "the products' complex", "molecules": "Ge₄H₁₁PO₄ + GeH₄O + 3 H₂O", "free_energy_at_25_C_kJ_per_mol": {"ωB97M-V": -3.1, "PBE0-D3(BJ)": -7.2, "r²SCAN-D4": -3.3, "LC-ωPBE-D3(BJ)": -6.8, "ωB97M-V in C-PCM": -0.3}, "energy_without_thermal_terms_by_ωB97M-V_kJ_per_mol": -68.3, "centre": "Ge2", "centre's_charge": 0.41, "centre's_neighbours": [{"atoms": "Ge2–O5", "group": "OH(Ge), which leaves", "length_ang": 4.812, "bond_order": 0, "charge": -0.83, "hydrogen_bonds_accepted": 1}, {"atoms": "Ge2–Ge1", "group": "GeH₃", "length_ang": 2.447, "bond_order": 0.96, "charge": 0.28}, {"atoms": "Ge2–Ge3", "group": "GeH₃", "length_ang": 2.443, "bond_order": 0.97, "charge": 0.3}, {"atoms": "Ge2–Ge4", "group": "GeH₃", "length_ang": 2.446, "bond_order": 0.96, "charge": 0.28}, {"atoms": "Ge2–O7", "group": "O(P)", "length_ang": 1.891, "bond_order": 0.61, "charge": -0.93, "hydrogen_bonds_accepted": 0}]}], "barrier": {"at_25_C_kJ_per_mol": {"ωB97M-V": 52.1, "PBE0-D3(BJ)": 59.1, "r²SCAN-D4": 63.6, "LC-ωPBE-D3(BJ)": 52.8, "ωB97M-V in C-PCM": 76.0}, "range_over_the_methods_kJ_per_mol": 23.9, "that_range_as_percent_of_ωB97M-V's_barrier": 46, "by_ωB97M-V_it_runs": "from the separate reactants to saddle 1", "its_parts_by_ωB97M-V_kJ_per_mol": {"energy_in_a_vacuum": 18.3, "the_continuum": -34.3, "zero_point_energy": 9.3, "thermal_enthalpy": -0.3, "minus_T_times_entropy": 59.2}, "the_same_rise_by_the_structures'_B3LYP-D4_kJ_per_mol": 46.3}, "rates": [{"celsius": 25, "barrier_by_ωB97M-V_kJ_per_mol": 52.1, "log10_of_the_rate_per_second_with_1_mol_per_L_of_etchant": {"ωB97M-V": 3.7, "PBE0-D3(BJ)": 2.4, "r²SCAN-D4": 1.6, "LC-ωPBE-D3(BJ)": 3.5, "ωB97M-V in C-PCM": -0.5}, "log10_of_the_dilute_rate_constant_from_the_separate_reactants_by_ωB97M-V_L_per_mol_s": 3.7}, {"celsius": 80, "barrier_by_ωB97M-V_kJ_per_mol": 63.0, "log10_of_the_rate_per_second_with_1_mol_per_L_of_etchant": {"ωB97M-V": 3.5, "PBE0-D3(BJ)": 2.5, "r²SCAN-D4": 1.8, "LC-ωPBE-D3(BJ)": 3.4, "ωB97M-V in C-PCM": 0.0}}, {"celsius": 160, "barrier_by_ωB97M-V_kJ_per_mol": 78.7, "log10_of_the_rate_per_second_with_1_mol_per_L_of_etchant": {"ωB97M-V": 3.5, "PBE0-D3(BJ)": 2.6, "r²SCAN-D4": 2.1, "LC-ωPBE-D3(BJ)": 3.4, "ωB97M-V in C-PCM": 0.6}}], "another_path": {"mechanism": "direct: no adduct of the new group was found to lie on the path", "points": ["the reactants' complex", {"point": "saddle 2", "what": "Between the two ends of its descents, Ge2–O10 forms, Ge2–O5 breaks, H32 moves from O10 to O13 and H34 moves from O13 to O14.", "unstable_mode_per_cm": "620i", "that_mode_mostly_changes": ["O13–H32", "O10–H32"], "free_energy_at_25_C_kJ_per_mol": {"ωB97M-V": 59.8, "PBE0-D3(BJ)": 61.5, "r²SCAN-D4": 61.8, "LC-ωPBE-D3(BJ)": 58.6, "ωB97M-V in C-PCM": 80.7}, "energy_without_thermal_terms_by_ωB97M-V_kJ_per_mol": -5.7, "centre": "Ge2", "centre's_charge": 0.37, "centre's_neighbours": [{"atoms": "Ge2–O5", "group": "OH(Ge), which leaves", "length_ang": 2.406, "bond_order": 0.21, "charge": -0.81, "hydrogen_bonds_accepted": 0}, {"atoms": "Ge2–Ge1", "group": "GeH₃", "length_ang": 2.442, "bond_order": 0.97, "charge": 0.31, "angle_from_the_leaving_atom": 85}, {"atoms": "Ge2–Ge3", "group": "GeH₃", "length_ang": 2.441, "bond_order": 0.97, "charge": 0.31, "angle_from_the_leaving_atom": 87}, {"atoms": "Ge2–Ge4", "group": "GeH₃", "length_ang": 2.446, "bond_order": 0.97, "charge": 0.3, "angle_from_the_leaving_atom": 85}, {"atoms": "Ge2–O10", "group": "OH(P)", "length_ang": 2.093, "bond_order": 0.39, "charge": -0.86, "hydrogen_bonds_accepted": 0, "angle_from_the_leaving_atom": 176}], "other_changing_bonds": [{"atoms": "O10–H32", "length_ang": 1.191, "bond_order": 0.43}, {"atoms": "O13–H32", "length_ang": 1.226, "bond_order": 0.4}, {"atoms": "O14–H34", "length_ang": 1.601, "bond_order": 0.16}]}, "the products' complex"], "barrier_at_25_C_kJ_per_mol": {"ωB97M-V": 59.8, "PBE0-D3(BJ)": 61.5, "r²SCAN-D4": 61.8, "LC-ωPBE-D3(BJ)": 58.6, "ωB97M-V in C-PCM": 80.7}}, "net_reaction": {"about": "That bond's reaction with the neutral reagent, between separate molecules in the continuum with no explicit water, each at 1 mol/L but for water, which is pure. Against eight measured equilibria, ωB97M-V's net reactions are 28 kJ/mol (109%) too favourable for the four in which HF replaces a borate's OH, and 6 (47%) off on average for the rest.", "smiles": "O=P(O)(O)O + [GeH3][O][Ge]([GeH3])([GeH3])[GeH3] >> O=P(O)(O)[O][Ge]([GeH3])([GeH3])[GeH3] + [OH][GeH3]", "free_energy_at_25_C_kJ_per_mol": {"ωB97M-V": -22.3, "PBE0-D3(BJ)": -20.5, "r²SCAN-D4": -16.7, "LC-ωPBE-D3(BJ)": -22.6, "ωB97M-V in C-PCM": -7.9}, "energy_without_thermal_terms_by_ωB97M-V_kJ_per_mol": -27.6}, "other_saddles_or_held_points": {"about": "These are the structures' own B3LYP-D4 energies, with no thermal terms, above the reactants' complex. None is on the paths above.", "list": [{"between": ["the reactants' complex", "an adduct"], "is_a_saddle": false, "energy_kJ_per_mol": 49.5, "changing_bonds_ang": ["Ge–O 3.46"]}, {"between": ["an adduct", "a side reaction's product"], "is_a_saddle": true, "energy_kJ_per_mol": 70.6, "changing_bonds_ang": ["Ge–O 2.91", "O–H 1.04", "O–H 1.48"]}]}, "starts_in_the_search": 10430, "series": ["Ge–OGeH₃, with GeH₃ or OH on the centre, in which what changes is the number of OH groups on the centre", "Ge(GeH₃)₃–OGeH₃ with each etchant"], "structures_ang": {"the separate cluster": ["Ge 2.387 -1.507 -0.501", "O 1.353 -0.585 0.665", "Ge -0.249 0.225 0.286", "Ge -0.897 1.212 2.424", "Ge -1.813 -1.510 -0.451", "Ge 0.155 1.908 -1.448", "H 3.630 -1.904 0.311", "H 1.597 -2.738 -0.983", "H 2.737 -0.577 -1.678", "H -2.254 1.930 2.282", "H 0.157 2.238 2.891", "H -1.028 0.118 3.505", "H -3.243 -0.932 -0.512", "H -1.806 -2.697 0.536", "H -1.444 -2.039 -1.852", "H -1.063 2.850 -1.552", "H 0.382 1.256 -2.827", "H 1.399 2.751 -1.096"], "the reactants' complex": ["Ge 4.064 1.134 0.526", "Ge 1.650 0.704 0.542", "Ge 0.428 2.734 -0.080", "Ge 0.910 -0.312 2.639", "O 1.281 -0.578 -0.766", "Ge 2.383 -2.001 -1.153", "O -1.931 -0.792 -2.767", "P -2.278 -0.875 -1.241", "O -2.302 0.627 -0.774", "O -1.094 -1.583 -0.483", "O -3.542 -1.621 -1.009", "O -2.937 0.896 1.716", "O -4.552 -1.289 1.531", "O 0.366 0.304 -3.173", "H 4.523 1.642 -0.855", "H 4.868 -0.130 0.887", "H 4.349 2.224 1.579", "H 0.137 2.779 -1.591", "H -0.891 2.867 0.701", "H 1.328 3.935 0.279", "H 1.095 0.697 3.790", "H -0.577 -0.711 2.564", "H 1.739 -1.575 2.947", "H 2.647 -2.734 0.169", "H 1.565 -2.826 -2.153", "H 3.662 -1.406 -1.757", "H -1.041 -0.333 -2.983", "H -2.514 0.768 0.215", "H -0.177 -1.152 -0.579", "H -3.529 0.102 1.797", "H -2.165 0.695 2.268", "H -4.231 -1.501 0.620", "H -4.295 -2.051 2.073", "H 0.774 0.090 -2.294", "H 0.288 1.271 -3.185"], "saddle 1": ["Ge 1.380 1.904 1.275", "Ge -0.181 0.025 1.183", "Ge -2.532 0.486 0.703", "Ge 0.712 -2.114 0.389", "O -0.315 -0.359 3.109", "Ge -1.195 -1.781 3.966", "O 0.939 0.008 -1.910", "P -0.070 1.084 -2.523", "O 0.509 1.719 -3.757", "O -1.318 0.200 -3.065", "O -0.502 1.956 -1.389", "O 1.546 0.126 -5.650", "O 1.841 -1.739 -3.693", "O -0.380 1.828 4.497", "H 2.206 1.768 2.574", "H 0.614 3.237 1.314", "H 2.335 1.873 0.072", "H -2.819 1.997 0.735", "H -3.378 -0.208 1.794", "H -2.946 -0.092 -0.664", "H 2.175 -1.957 -0.055", "H -0.141 -2.651 -0.772", "H 0.652 -3.118 1.561", "H -1.889 -2.510 2.819", "H -0.069 -2.575 4.632", "H -2.137 -1.079 4.946", "H 1.294 -0.666 -2.563", "H 0.852 -0.078 -6.295", "H -1.850 -0.181 -2.346", "H 0.417 2.353 4.320", "H 1.124 0.752 -4.999", "H 1.794 -1.155 -4.495", "H 2.783 -1.938 -3.576", "H -1.117 2.389 4.205", "H -0.335 0.497 3.659"], "intermediate 1": ["Ge 1.679 1.854 2.061", "Ge 0.215 0.229 0.978", "Ge -2.120 0.831 0.593", "Ge 1.007 -2.082 0.863", "O -0.570 -0.311 3.227", "Ge -1.730 -1.633 3.743", "O 1.799 -0.663 -2.658", "P 0.602 0.300 -2.293", "O 0.394 1.398 -3.280", "O -0.723 -0.605 -2.327", "O 0.878 0.749 -0.860", "O 0.379 0.721 -5.914", "O 1.766 -1.482 -5.135", "O -1.184 2.081 4.392", "H 2.023 1.419 3.498", "H 0.997 3.236 2.110", "H 2.982 1.975 1.245", "H -2.241 1.671 -0.693", "H -2.646 1.660 1.782", "H -2.989 -0.434 0.455", "H 2.482 -2.068 0.416", "H 0.186 -2.861 -0.187", "H 0.894 -2.793 2.222", "H -2.004 -2.438 2.469", "H -1.013 -2.467 4.816", "H -2.985 -0.933 4.287", "H 1.812 -0.998 -3.617", "H -0.534 0.542 -6.188", "H -0.682 -1.414 -1.787", "H -0.393 2.642 4.448", "H 0.313 1.023 -4.972", "H 1.273 -0.727 -5.554", "H 2.644 -1.478 -5.547", "H -1.738 2.513 3.722", "H -0.773 0.543 3.684"], "held point 1": ["Ge 1.668 1.930 1.990", "Ge 0.257 0.358 0.762", "Ge -2.155 0.775 0.712", "Ge 0.978 -1.984 0.767", "O -0.359 -0.489 4.058", "Ge -1.728 -1.676 3.936", "O 1.704 -0.611 -2.657", "P 0.507 0.380 -2.427", "O 0.360 1.432 -3.467", "O -0.827 -0.502 -2.443", "O 0.724 0.935 -1.007", "O 0.586 0.615 -6.069", "O 1.803 -1.584 -5.052", "O -1.187 2.170 4.283", "H 1.980 1.399 3.399", "H 0.971 3.299 2.099", "H 2.983 2.094 1.202", "H -2.385 2.046 -0.132", "H -2.724 0.991 2.125", "H -2.887 -0.409 0.053", "H 2.467 -2.059 0.377", "H 0.145 -2.756 -0.277", "H 0.779 -2.619 2.152", "H -2.074 -1.893 2.453", "H -1.176 -2.962 4.571", "H -2.929 -1.110 4.714", "H 1.767 -1.018 -3.593", "H -0.299 0.455 -6.431", "H -0.802 -1.303 -1.890", "H -0.406 2.740 4.358", "H 0.434 0.975 -5.160", "H 1.380 -0.837 -5.554", "H 2.708 -1.647 -5.393", "H -1.587 2.422 3.436", "H -0.674 0.442 4.107"], "the products' complex": ["Ge 0.063 3.355 0.366", "Ge 1.407 1.387 -0.186", "Ge 3.147 0.785 1.421", "Ge 2.180 1.348 -2.506", "O -1.953 -0.277 2.831", "Ge -0.330 -0.058 3.661", "O 0.278 -0.127 -0.083", "P -1.209 -0.301 -0.511", "O -2.103 0.573 0.432", "O -1.563 -1.757 -0.508", "O -1.435 0.406 -1.892", "O -2.294 -2.816 1.912", "O -0.587 -0.932 -3.928", "O -0.324 -3.207 -2.469", "H 1.015 4.568 0.342", "H -0.569 3.236 1.763", "H -1.041 3.563 -0.687", "H 2.772 1.221 2.848", "H 3.354 -0.741 1.387", "H 4.456 1.485 1.008", "H 3.467 2.189 -2.620", "H 1.116 1.931 -3.454", "H 2.489 -0.104 -2.918", "H -0.523 -0.466 5.130", "H 0.683 -0.957 2.940", "H -0.039 1.434 3.495", "H -1.107 -0.106 -2.716", "H -2.054 0.288 1.423", "H -2.135 -1.234 2.640", "H -3.215 -3.115 1.859", "H -2.066 -2.515 0.999", "H -0.438 -1.820 -3.508", "H -1.287 -1.071 -4.584", "H 0.588 -3.395 -2.200", "H -0.740 -2.767 -1.687"], "saddle 2": ["Ge 0.475 0.952 2.632", "Ge -0.373 -0.520 0.879", "Ge -2.601 -0.346 -0.105", "Ge 0.907 -2.572 0.511", "O -1.396 -1.735 2.687", "Ge -2.754 -1.208 3.822", "O -0.009 2.272 -2.479", "P 0.578 2.036 -1.118", "O 1.987 2.478 -0.862", "O 0.440 0.462 -0.780", "O -0.320 2.734 0.019", "O 3.741 1.553 -2.749", "O 0.664 -1.014 -2.681", "O 1.520 0.854 -4.273", "H 1.674 1.776 2.134", "H -0.638 1.890 3.132", "H 0.930 0.054 3.801", "H -3.629 -1.217 0.636", "H -3.064 1.125 -0.086", "H -2.490 -0.811 -1.571", "H 2.299 -2.229 -0.052", "H 1.068 -3.296 1.863", "H 0.175 -3.505 -0.472", "H -2.125 -1.058 5.213", "H -3.823 -2.308 3.764", "H -3.222 0.117 3.216", "H 0.923 1.477 -3.788", "H 2.398 1.042 -3.861", "H 3.157 1.885 -2.019", "H 4.206 0.791 -2.371", "H -0.215 -1.322 -2.958", "H 0.530 -0.270 -1.715", "H -1.277 2.604 -0.096", "H 1.005 -0.394 -3.413", "H -0.745 -2.299 3.137"]}, "run_times": ["search by a learned potential (OrbMol-v2) plus a model of solvation (35 atoms): 804 s on 32 vCPUs (AMD EPYC).", "convergence of saddles, with the descents to their ends, by B3LYP-D4 in C-PCM water, in PySCF, 12 runs (35 atoms): 495 to 5,406 s each on 16 vCPUs (AMD EPYC, Intel Xeon).", "relaxation of the lowest candidates by B3LYP-D4 in C-PCM water, in PySCF, 4 runs (35 atoms): 267 to 2,914 s each on 16 vCPUs (AMD EPYC).", "vibrations by B3LYP-D4 in C-PCM water, in PySCF, 12 runs (35 atoms): 1,164 to 2,038 s each on 32 vCPUs (AMD EPYC, Intel Xeon).", "def2-TZVPD single points in PySCF, in four functionals in SMD water, and in ωB97M-V also in C-PCM and a vacuum, 7 runs (35 atoms): 852 to 1,088 s each on 16 vCPUs (AMD EPYC).", "search by a learned potential (OrbMol-v2) plus a model of solvation, 3 runs (17 to 20 atoms): 183 to 428 s each on 16 vCPUs (AMD EPYC, Intel Xeon).", "relaxation of the lowest candidates by B3LYP-D4 in C-PCM water, in PySCF, 2 runs (18 to 20 atoms): 352 to 807 s each on 8 vCPUs (AMD EPYC).", "vibrations by B3LYP-D4 in C-PCM water, in PySCF, 3 runs (17 to 20 atoms): 212 to 1,067 s each on 16 vCPUs (AMD EPYC).", "relaxation of the lowest candidates by B3LYP-D4 in C-PCM water, in PySCF, 3 runs (6 to 17 atoms): 22 to 276 s each on 4 vCPUs (AMD EPYC).", "search by a learned potential (OrbMol-v2) plus a model of solvation, 2 runs (6 to 8 atoms): 14 to 161 s each on 4 vCPUs (AMD EPYC).", "vibrations by B3LYP-D4 in C-PCM water, in PySCF, 2 runs (6 to 8 atoms): 29 to 79 s each on 4 vCPUs (AMD EPYC).", "def2-TZVPD single points in PySCF, in four functionals in SMD water, and in ωB97M-V also in C-PCM and a vacuum, 5 runs (6 to 20 atoms): 35 to 870 s each on 4 vCPUs (AMD EPYC, Intel Xeon)."]}